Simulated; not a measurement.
{"formula": "Sc2ZrN3", "space_group": "Immm", "property": "phonon-limited electrical resistivity", "method": {"name": "Harmonic phonons and their coupling to the electrons by linear response in r²SCAN, without spin–orbit coupling, and then the Boltzmann equation, whose result our own script scales to the converged plasma energy", "program": "dft", "known_error": "In our tests it gave 0.35 to 1.6 times the measured resistivities of 37 compounds, and typically 0.85 times."}, "notes": ["The mesh of phonons stands for a supercell 11 Å wide. The electrons' smearing of 0.4 eV, with which the phonons were calculated, can hide a weak charge-density wave. For the sums over the Fermi surface, the phonons and their coupling were interpolated onto a much denser mesh.", "The resistivity that is given without an axis is the inverse of the conductivity's mean over directions, the mean free path is a mean too, and the plasma energy a root mean square.", "In our tests on 20 superconductors, λ in r²SCAN was typically 1.5 times the value inferred from experiment."], "caution": "Some of these results are doubtful; see the notes after them.", "structure": {"cell": {"a": 3.202, "b": 4.521, "c": 9.598}, "sites": [["Sc", "4i", 0, 0, 0.3322], ["Zr", "2a", 0, 0, 0], ["N", "2d", 0.5, 0, 0.5], ["N", "4j", 0.5, 0, 0.1659]], "relaxed_in": "r²SCAN", "starting_structure": "a calculated one from the Alexandria database"}, "values": {"resistivity_300K_microohm_cm": 11, "resistivity_by_axis_300K_microohm_cm": {"a": 11, "b": 10, "c": 12}, "resistivity_rise_300K_percent_per_K": 0.51, "resistivity_77K_microohm_cm": 0.42, "resistivity_of_8nm_wire_along_best_of_three_axes_300K_microohm_cm": 22, "current_weighted_mean_free_path_300K_nm": 13, "drude_lifetime_300K_fs": 14, "electronic_thermal_conductivity_by_wiedemann_franz_300K_W_per_m_K": 66, "plasma_energy_eV": 5.6, "plasma_energy_by_axis_eV": {"a": 5.7, "b": 5.7, "c": 5.5}, "root_mean_square_fermi_speed_1e6_m_per_s": 0.86, "states_of_both_spins_at_fermi_level_per_eV_per_atom": 0.19, "electron_phonon_coupling_lambda": 0.35, "transport_electron_phonon_coupling": 0.42, "phonon_energy_below_which_half_of_the_transport_coupling_lies_meV": 56, "phonon_energy_below_which_half_of_the_resistivity_at_77K_lies_meV": 24}, "ground_state": {"method": "r²SCAN", "program": "dft", "energy_above_hull_meV_per_atom": 0, "magnetic_order": "none"}, "notes_on_the_results": {"notes": ["In μΩ cm, the resistivity is 1207 times the transport coupling, λ_tr, over the square of the plasma energy in eV, times 0.74 for how fully 300 K excites the phonons, and times 0.94 for the rest: the current favours the states that scatter least, and the bands change within kT of the Fermi level. The rise with temperature and the value at 77 K are by Ziman's formula, which at 77 K lay 10 to 80% above the full Boltzmann equation in our tests.", "The wire is a square one along b, the best of three directions at right angles, whose walls scatter every electron diffusely. Wires in other directions may differ: in our two tests on cubic metals, they gave up to 7% more in NiAl, and about twice as much in ReO₃.", "The mean free path isn't scaled to the converged plasma energy, and its convergence with the mesh for the Fermi surface wasn't checked. With an eighth of the points on the mesh for the Fermi surface, the resistivity comes out 2% lower, and the wire's differs by 1%. The full mesh's density of states is within 3% of the converged one. The phonons' own mesh wasn't refined. At q = (0, 0.5, 0.5) and q = (0.5, 0, 0.5) in the reciprocal axes of the cell that is given, where a distortion would double the primitive cell, the phonons are merely interpolated, so an instability there could be missed."]}, "run_times": {"this_property": ["r²SCAN single point, 2 runs (6 atoms): 4 s (128 k-points) and 6 s (1,280 k-points) on 4 vCPUs.", "r²SCAN relaxation (6 atoms, 540 k-points, 4 steps): 13 s on 4 vCPUs (Intel Xeon 6975P-C).", "r²SCAN DFPT electron–phonon coupling with its ground state, Boltzmann resistivity and Eliashberg equations (6 atoms, 432 k-points, 16-point q-mesh, 8,192-point fine k- and q-mesh): 64 min on 16 vCPUs (AMD EPYC).", "Together these used 17 vCPU-hours."]}}